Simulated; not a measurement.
{"formula": "KBaRhH6", "space_group": "F-43m", "property": "elastic stiffness", "method": {"name": "r²SCAN, from the stresses under strains of about 1% with the atoms relaxed, at 0 K", "program": "dft", "known_error": "In our tests of r²SCAN on semiconductors and insulators without moments, the bulk modulus was typically 6% from the measured one (167 crystals), and the shear modulus 4%, mostly too high (57)."}, "notes": ["The constants are the independent ones, in Voigt's notation.", "The first three moduli are a polycrystal's, as Hill's means of Reuss's and Voigt's bounds, and they give the sound speeds and the Debye temperature. The hydrostatic bulk modulus is a single crystal's, in the limit of zero pressure. The minimum conductivity is Cahill's estimate of what vibrations alone would carry in the same solid fully disordered, at high temperature, and isn't the crystal's.", "An elastically stable crystal can still have unstable vibrations.", "The remaining notes are on the crystal's structure and ground state.", "The gap in r²SCAN is typically 20 to 30% too narrow, by our tests."], "values": {"bulk_modulus_GPa": 32.5, "shear_modulus_GPa": 17.3, "young_modulus_GPa": 44.1, "poisson_ratio": 0.27, "elastically_stable": true, "elastic_constants_GPa": {"C11": 56.9, "C12": 20.3, "C44": 16.7}, "density_g_per_cm3": 3.69, "hydrostatic_bulk_modulus_GPa": 32.5, "bulk_modulus_bounds_GPa": [32.5, 32.5], "shear_modulus_bounds_GPa": [17.3, 17.3], "universal_anisotropy_index": 0.02, "bulk_over_shear_modulus": 1.88, "young_moduli_along_x_y_z_GPa": [46.2, 46.2, 46.2], "linear_compressibilities_along_x_y_z_per_TPa": [10.3, 10.3, 10.3], "longitudinal_sound_speed_km_per_s": 3.88, "transverse_sound_speed_km_per_s": 2.16, "mean_sound_speed_km_per_s": 2.41, "debye_temperature_K": 296, "minimum_lattice_thermal_conductivity_W_per_m_K": 0.78}, "structure": {"cell": {"a": 8.007}, "sites": [["K", "4a", 0, 0, 0], ["Ba", "4b", 0.5, 0.5, 0.5], ["Rh", "4c", 0.25, 0.25, 0.25], ["H", "24g", 0.0421, 0.25, 0.25]], "relaxed_in": "r²SCAN", "starting_structure": "a calculated one, made by putting other elements into a structure from the Materials Project or the Crystallography Open Database and relaxing it with the learned potential PET-OMat"}, "ground_state": {"method": "r²SCAN", "program": "dft", "energy_above_hull_meV_per_atom": 0, "magnetic_order": "none"}, "run_times": {"this_property": ["r²SCAN relaxation in a fixed cell for the elastic constants, 3 runs (9 atoms, 5×5×5 k-mesh): from 4 s (1 step) to 14 s (4 steps) on 4 vCPUs (AMD EPYC), summing to 31 s."]}}